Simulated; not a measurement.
{"material": "amorphous Si₀.₇Y₀.₃O₁.₈₅ on GaAs", "family": "amorphous insulators on silicon, germanium and other cubic channels", "design": {"channel": "GaAs", "host": "Si", "guest": "Y", "share": 0.3, "nitrogen": 0}, "what": "one periodic stack of amorphous Si₀.₇Y₀.₃O₁.₈₅ and GaAs(001), with two interfaces", "formula": "Ga48Y14As40O99Si33", "method": "A stack is periodic, with two abrupt interfaces on GaAs(001), and has no native oxide, interlayer, hydrogen or fixed charge. Both of the channel's faces end in Ga. The insulator has just enough extra anions to take the electrons of the faces' cut bonds. The insulator was melted and quenched between the faces by the learned potential PET-MAD, with every mass set to 25 u, under restraints that keep the channel whole, its back bonds free of anions, the anions apart and the film unpolarised. Then r²SCAN relaxed it for up to about eight steps at one k-point, with the channel's inner planes held, and lined up the two sides by the potentials at their atoms. The insulator's edges are medians over 6 cells of the glass alone, which PET-MAD quenched and r²SCAN relaxed. They are from PBE0 with 1/ε∞ of exact exchange, in one snapshot of PET-MAD's zero-point and 300 K vibrations. The channel's edges are HSE06's at r²SCAN's lattice, with the valence edge raised as spin–orbit coupling raises r²SCAN's. The code is our DFT code, but for the channel's lattice and spin–orbit shift and the glass's ε∞, which are VASP's.", "check_against_measurements": {"summary": "This method failed its check, against internal photoemission from one group on 12 channels and photoemission from seven groups on silicon. Between channels, a change in the insulator's conduction edge over the channel's valence edge was 0.68 eV off (root mean square), where 0.5 was allowed and predicting no change gives 0.70. A change of insulator was 0.69 eV off for electrons, against 0.64, and 0.87 for holes, against 0.92. Without silica, both were about twice as far off as predicting no change. Against internal photoemission, the conduction edges of insulators other than silica lay 0.5 eV too low on silicon, on average, and 0.5 eV too high on germanium. Barriers for holes were 0.7 eV too high on average, and Al₂O₃'s and HfO₂'s on silicon 0.9 to 2.3 eV too high. Nine of the alloy channels weren't compared, SiGe among them. The channel's gap, which the barrier for electrons subtracts, is unchecked, as are the density, the permittivity and the bonds.", "properties": {}}, "caveats": ["The potential feels no long-range field, and it sets where the ions near the interface end up, and so the interface's dipole. Melting eight pairs again in r²SCAN moved their mean barriers by up to 0.7 eV, and the standard errors leave that out.", "A stack has a gap if r²SCAN gives it over 0.3 eV at its one k-point. The others are averaged in, and the mean is unsound if they are the majority.", "By our own rule, a cell is partly crystallised if its cations' strongest Bragg peak is over half a perfect crystal's. Glassy ones have 0.15 to 0.4 of it, and some lie between.", "The hybrid's gaps of these glasses can miss those of real films by about 2 eV either way. Silica's is 9.9 eV against a measured 8.9 (Afanas'ev and Stesmans, 2000)."], "this_stack": {"electron_barrier_ev": 3.6, "hole_barrier_ev": 2.981, "r2scan_gap_at_one_k_point_ev": 1.763}, "mean_of_all_stacks": {"electron_barrier_ev": 2.963, "hole_barrier_ev": 3.616, "percent_with_a_gap": 100.0}, "partly_crystallised": false, "strongest_bragg_peak_of_the_cations": 0.191, "mean_atom_of_the_channel_faces": {"bonds_to_insulator_anions": 1.875, "bonds_to_insulator_cations": 0.25, "bonds_along_the_face": 0.0, "share_with_under_four_bonds": 0.125}, "largest_force_left_ev_angstrom": 0.015, "quench_ps": 13.8, "structure_from_learned_potential": {"lattice_angstrom": [[11.336, 0.0, 0.0], [0.0, 11.336, 0.0], [0.0, 0.0, 32.53]], "sites_fractional": [["Ga", 0.982, 0.9764, 0.4309], ["Ga", 0.2797, 0.2744, 0.425], ["Ga", 0.0349, 0.5136, 0.4398], ["Ga", 0.2293, 0.7368, 0.4319], ["Ga", 0.4327, 0.9481, 0.4404], ["Ga", 0.7346, 0.2507, 0.4324], ["Ga", 0.492, 0.5078, 0.4359], ["Ga", 0.7662, 0.7532, 0.4417], ["As", 0.1289, 0.3822, 0.3894], ["As", 0.3777, 0.1131, 0.3914], ["As", 0.1175, 0.871, 0.3877], ["As", 0.3716, 0.6266, 0.3903], ["As", 0.6204, 0.3829, 0.3915], ["As", 0.871, 0.1271, 0.3941], ["As", 0.6161, 0.8703, 0.401], ["As", 0.8791, 0.6181, 0.3964], ["Ga", 0.0009, 0.2517, 0.3487], ["Ga", 0.2463, 0.9997, 0.3472], ["Ga", 0.992, 0.7427, 0.3481], ["Ga", 0.2533, 0.5025, 0.3463], ["Ga", 0.5003, 0.2476, 0.3482], ["Ga", 0.7405, 0.9951, 0.3513], ["Ga", 0.5024, 0.7517, 0.3501], ["Ga", 0.7537, 0.5031, 0.3493], ["As", 0.125, 0.125, 0.3049], ["As", 0.375, 0.375, 0.3049], ["As", 0.125, 0.625, 0.3049], ["As", 0.375, 0.875, 0.3049], ["As", 0.625, 0.125, 0.3049], ["As", 0.875, 0.375, 0.3049], ["As", 0.625, 0.625, 0.3049], ["As", 0.875, 0.875, 0.3049], ["Ga", 0.0, 0.0, 0.2614], ["Ga", 0.25, 0.25, 0.2614], ["Ga", 0.0, 0.5, 0.2614], ["Ga", 0.25, 0.75, 0.2614], ["Ga", 0.5, 0.0, 0.2614], ["Ga", 0.75, 0.25, 0.2614], ["Ga", 0.5, 0.5, 0.2614], ["Ga", 0.75, 0.75, 0.2614], ["As", 0.125, 0.375, 0.2178], ["As", 0.375, 0.125, 0.2178], ["As", 0.125, 0.875, 0.2178], ["As", 0.375, 0.625, 0.2178], ["As", 0.625, 0.375, 0.2178], ["As", 0.875, 0.125, 0.2178], ["As", 0.625, 0.875, 0.2178], ["As", 0.875, 0.625, 0.2178], ["Ga", 0.0, 0.25, 0.1742], ["Ga", 0.25, 0.0, 0.1742], ["Ga", 0.0, 0.75, 0.1742], ["Ga", 0.25, 0.5, 0.1742], ["Ga", 0.5, 0.25, 0.1742], ["Ga", 0.75, 0.0, 0.1742], ["Ga", 0.5, 0.75, 0.1742], ["Ga", 0.75, 0.5, 0.1742], ["As", 0.125, 0.125, 0.1307], ["As", 0.375, 0.375, 0.1307], ["As", 0.125, 0.625, 0.1307], ["As", 0.375, 0.875, 0.1307], ["As", 0.625, 0.125, 0.1307], ["As", 0.875, 0.375, 0.1307], ["As", 0.625, 0.625, 0.1307], ["As", 0.875, 0.875, 0.1307], ["Ga", 0.9923, 0.0027, 0.0891], ["Ga", 0.2564, 0.25, 0.0875], ["Ga", 0.9926, 0.5083, 0.0866], ["Ga", 0.2453, 0.7571, 0.0887], ["Ga", 0.5014, 0.9987, 0.0856], ["Ga", 0.7439, 0.2599, 0.0884], ["Ga", 0.5028, 0.4989, 0.087], ["Ga", 0.7516, 0.7539, 0.084], ["As", 0.1292, 0.3862, 0.0468], ["As", 0.3827, 0.1297, 0.0433], ["As", 0.1211, 0.8852, 0.0474], ["As", 0.3865, 0.6434, 0.0475], ["As", 0.6232, 0.3752, 0.041], ["As", 0.8673, 0.1338, 0.0477], ["As", 0.6343, 0.8867, 0.0386], ["As", 0.8842, 0.6375, 0.0369], ["Ga", 0.032, 0.2227, 0.015], ["Ga", 0.2277, 0.0307, 0.0058], ["Ga", 0.0356, 0.7629, 0.9945], ["Ga", 0.2491, 0.529, 0.011], ["Ga", 0.5192, 0.2264, 0.9949], ["Ga", 0.7412, 0.0416, 0.9951], ["Ga", 0.5107, 0.7554, 0.9978], ["Ga", 0.7366, 0.5191, 0.001], ["O", 0.2614, 0.2262, 0.7809], ["Si", 0.3153, 0.383, 0.4968], ["Si", 0.1594, 0.9335, 0.7318], ["Y", 0.5563, 0.4434, 0.6022], ["O", 0.795, 0.3021, 0.8645], ["O", 0.2748, 0.5752, 0.7354], ["O", 0.0507, 0.0379, 0.9101], ["Si", 0.2397, 0.8316, 0.66], ["Si", 0.6607, 0.5778, 0.5089], ["O", 0.0782, 0.8196, 0.7417], ["O", 0.6995, 0.3793, 0.722], ["O", 0.312, 0.7114, 0.6511], ["O", 0.4026, 0.3462, 0.5336], ["O", 0.2892, 0.1617, 0.5723], ["Si", 0.3654, 0.9094, 0.9347], ["Y", 0.7495, 0.6705, 0.6107], ["Si", 0.724, 0.33, 0.5202], ["O", 0.6376, 0.143, 0.9729], ["O", 0.0614, 0.2703, 0.8844], ["Si", 0.4947, 0.0197, 0.5296], ["O", 0.0876, 0.5521, 0.6842], ["O", 0.2421, 0.2627, 0.4812], ["Si", 0.1476, 0.5165, 0.7267], ["O", 0.8713, 0.4016, 0.6737], ["O", 0.1828, 0.9466, 0.5523], ["O", 0.3931, 0.376, 0.7333], ["Y", 0.5199, 0.4583, 0.8384], ["O", 0.0005, 0.7726, 0.5252], ["Si", 0.7274, 0.9455, 0.5571], ["Si", 0.7458, 0.3661, 0.7694], ["O", 0.8753, 0.9031, 0.8092], ["Y", 0.0162, 0.7772, 0.8025], ["O", 0.4205, 0.9272, 0.5577], ["Si", 0.7551, 0.8847, 0.6969], ["O", 0.1848, 0.7632, 0.8316], ["Y", 0.9262, 0.132, 0.5795], ["Si", 0.9494, 0.8877, 0.5057], ["O", 0.1308, 0.143, 0.9848], ["O", 0.2922, 0.1919, 0.699], ["O", 0.0532, 0.4915, 0.9285], ["O", 0.5726, 0.2519, 0.8486], ["O", 0.6778, 0.5115, 0.6509], ["O", 0.802, 0.5906, 0.7168], ["O", 0.3207, 0.8457, 0.4576], ["Si", 0.5454, 0.7337, 0.8639], ["O", 0.8584, 0.2964, 0.5361], ["O", 0.7399, 0.2159, 0.6443], ["Si", 0.273, 0.7457, 0.8692], ["O", 0.0189, 0.4623, 0.5533], ["O", 0.3411, 0.3791, 0.8832], ["O", 0.925, 0.6212, 0.6249], ["Y", 0.6781, 0.659, 0.7685], ["O", 0.6279, 0.9721, 0.5222], ["Y", 0.1273, 0.6246, 0.5348], ["Si", 0.9455, 0.949, 0.9281], ["O", 0.7245, 0.0762, 0.846], ["Si", 0.9575, 0.5109, 0.793], ["O", 0.2921, 0.9276, 0.6244], ["O", 0.5981, 0.6449, 0.8299], ["Y", 0.5178, 0.0509, 0.8658], ["O", 0.6977, 0.2302, 0.4847], ["O", 0.4346, 0.0282, 0.9239], ["Si", 0.2918, 0.888, 0.5747], ["O", 0.0582, 0.5668, 0.7625], ["O", 0.5068, 0.1454, 0.5514], ["O", 0.5307, 0.0921, 0.6365], ["Si", 0.3919, 0.41, 0.928], ["O", 0.2862, 0.4924, 0.9522], ["O", 0.9926, 0.3964, 0.4765], ["O", 0.6224, 0.6861, 0.9044], ["O", 0.0932, 0.0335, 0.7046], ["O", 0.6992, 0.9992, 0.6743], ["O", 0.2736, 0.8954, 0.7035], ["Y", 0.0303, 0.4703, 0.6244], ["O", 0.43, 0.2939, 0.6119], ["O", 0.4056, 0.6875, 0.8636], ["O", 0.5348, 0.5686, 0.4845], ["O", 0.6527, 0.578, 0.5586], ["O", 0.7334, 0.4562, 0.496], ["O", 0.039, 0.9914, 0.4855], ["Si", 0.2803, 0.2874, 0.7339], ["O", 0.3897, 0.0589, 0.8183], ["O", 0.2661, 0.9201, 0.9697], ["O", 0.1888, 0.5613, 0.5995], ["O", 0.1196, 0.6429, 0.4596], ["Si", 0.0583, 0.1313, 0.8724], ["O", 0.5983, 0.6167, 0.9818], ["O", 0.9503, 0.1002, 0.8419], ["O", 0.5053, 0.5808, 0.7533], ["Y", 0.965, 0.7186, 0.6837], ["O", 0.8663, 0.0112, 0.9625], ["O", 0.1981, 0.9958, 0.7748], ["O", 0.6711, 0.4543, 0.7976], ["O", 0.731, 0.0538, 0.5917], ["Si", 0.8689, 0.2624, 0.6605], ["O", 0.5618, 0.8702, 0.8579], ["Si", 0.3063, 0.6386, 0.6079], ["Si", 0.7092, 0.2223, 0.8373], ["Si", 0.1639, 0.5714, 0.9359], ["Si", 0.8493, 0.9959, 0.8444], ["O", 0.2057, 0.6477, 0.8983], ["Si", 0.7569, 0.4785, 0.6911], ["Si", 0.6197, 0.5749, 0.9337], ["O", 0.0324, 0.4559, 0.8321], ["O", 0.2413, 0.495, 0.507], ["Y", 0.1952, 0.0987, 0.5156], ["O", 0.7432, 0.5016, 0.9415], ["O", 0.7138, 0.8223, 0.5766], ["O", 0.1806, 0.1316, 0.8437], ["O", 0.1492, 0.641, 0.9805], ["O", 0.6426, 0.3303, 0.5592], ["O", 0.8825, 0.6265, 0.8056], ["O", 0.8615, 0.9682, 0.5361], ["Si", 0.3876, 0.5071, 0.7559], ["O", 0.4229, 0.0415, 0.4871], ["O", 0.9139, 0.1723, 0.6955], ["Y", 0.3522, 0.1237, 0.6426], ["O", 0.0585, 0.2256, 0.5356], ["O", 0.8927, 0.9316, 0.7052], ["O", 0.8624, 0.9252, 0.8879], ["O", 0.295, 0.8681, 0.893], ["O", 0.8854, 0.4044, 0.7718], ["O", 0.1026, 0.8136, 0.6544], ["O", 0.6953, 0.8289, 0.7365], ["O", 0.9588, 0.2771, 0.6215], ["Y", 0.9267, 0.41, 0.8882], ["Si", 0.2631, 0.0915, 0.8035], ["O", 0.9993, 0.8257, 0.9452], ["O", 0.3515, 0.465, 0.8038], ["O", 0.8773, 0.8696, 0.4603], ["O", 0.7317, 0.6906, 0.4908], ["O", 0.2784, 0.7438, 0.5716], ["O", 0.5125, 0.4891, 0.9157], ["O", 0.4275, 0.3105, 0.9593], ["Y", 0.205, 0.3521, 0.8371], ["Si", 0.6693, 0.0891, 0.6377], ["Si", 0.4091, 0.2397, 0.5667], ["O", 0.4503, 0.8002, 0.9496], ["Si", 0.9904, 0.3509, 0.5238], ["O", 0.7335, 0.2341, 0.7876], ["O", 0.7826, 0.7828, 0.6632], ["O", 0.4267, 0.5746, 0.6006], ["Si", 0.9649, 0.0403, 0.683], ["O", 0.9628, 0.0357, 0.6337], ["O", 0.1622, 0.3731, 0.7321], ["O", 0.386, 0.3889, 0.4514]]}, "structure_after_r2scan": {"lattice_angstrom": [[11.336, 0.0, 0.0], [0.0, 11.336, 0.0], [0.0, 0.0, 32.53]], "sites_fractional": [["Ga", 0.9781, 0.9694, 0.4307], ["Ga", 0.2771, 0.265, 0.4229], ["Ga", 0.0362, 0.5056, 0.44], ["Ga", 0.2283, 0.7319, 0.4322], ["Ga", 0.4332, 0.9428, 0.4397], ["Ga", 0.7363, 0.2461, 0.4316], ["Ga", 0.4884, 0.4997, 0.4355], ["Ga", 0.7635, 0.7442, 0.4412], ["As", 0.1283, 0.3775, 0.3887], ["As", 0.3791, 0.1075, 0.3904], ["As", 0.1167, 0.8674, 0.3879], ["As", 0.3711, 0.6227, 0.3904], ["As", 0.621, 0.3799, 0.3916], ["As", 0.8718, 0.1227, 0.3937], ["As", 0.616, 0.8657, 0.401], ["As", 0.8804, 0.6136, 0.3964], ["Ga", 0.9992, 0.2491, 0.3483], ["Ga", 0.2444, 0.9969, 0.347], ["Ga", 0.9906, 0.7406, 0.348], ["Ga", 0.2519, 0.5008, 0.3462], ["Ga", 0.4997, 0.2465, 0.3482], ["Ga", 0.7392, 0.9923, 0.3512], ["Ga", 0.501, 0.7496, 0.3501], ["Ga", 0.7534, 0.5018, 0.3492], ["As", 0.125, 0.125, 0.3049], ["As", 0.375, 0.375, 0.3049], ["As", 0.125, 0.625, 0.3049], ["As", 0.375, 0.875, 0.3049], ["As", 0.625, 0.125, 0.3049], ["As", 0.875, 0.375, 0.3049], ["As", 0.625, 0.625, 0.3049], ["As", 0.875, 0.875, 0.3049], ["Ga", 0.0, 0.0, 0.2614], ["Ga", 0.25, 0.25, 0.2614], ["Ga", 0.0, 0.5, 0.2614], ["Ga", 0.25, 0.75, 0.2614], ["Ga", 0.5, 0.0, 0.2614], ["Ga", 0.75, 0.25, 0.2614], ["Ga", 0.5, 0.5, 0.2614], ["Ga", 0.75, 0.75, 0.2614], ["As", 0.125, 0.375, 0.2178], ["As", 0.375, 0.125, 0.2178], ["As", 0.125, 0.875, 0.2178], ["As", 0.375, 0.625, 0.2178], ["As", 0.625, 0.375, 0.2178], ["As", 0.875, 0.125, 0.2178], ["As", 0.625, 0.875, 0.2178], ["As", 0.875, 0.625, 0.2178], ["Ga", 0.0, 0.25, 0.1742], ["Ga", 0.25, 0.0, 0.1742], ["Ga", 0.0, 0.75, 0.1742], ["Ga", 0.25, 0.5, 0.1742], ["Ga", 0.5, 0.25, 0.1742], ["Ga", 0.75, 0.0, 0.1742], ["Ga", 0.5, 0.75, 0.1742], ["Ga", 0.75, 0.5, 0.1742], ["As", 0.125, 0.125, 0.1307], ["As", 0.375, 0.375, 0.1307], ["As", 0.125, 0.625, 0.1307], ["As", 0.375, 0.875, 0.1307], ["As", 0.625, 0.125, 0.1307], ["As", 0.875, 0.375, 0.1307], ["As", 0.625, 0.625, 0.1307], ["As", 0.875, 0.875, 0.1307], ["Ga", 0.9977, 0.998, 0.0882], ["Ga", 0.2572, 0.2476, 0.0873], ["Ga", 0.994, 0.5063, 0.0867], ["Ga", 0.2463, 0.7555, 0.0881], ["Ga", 0.5023, 0.9971, 0.0853], ["Ga", 0.7455, 0.2575, 0.0884], ["Ga", 0.503, 0.498, 0.0871], ["Ga", 0.7514, 0.7528, 0.0841], ["As", 0.1291, 0.3831, 0.0464], ["As", 0.3807, 0.125, 0.0427], ["As", 0.1246, 0.8805, 0.0444], ["As", 0.385, 0.6391, 0.047], ["As", 0.6226, 0.3725, 0.0417], ["As", 0.868, 0.1279, 0.0483], ["As", 0.634, 0.8832, 0.0384], ["As", 0.8823, 0.633, 0.0374], ["Ga", 0.0294, 0.2201, 0.0153], ["Ga", 0.2279, 0.0286, 0.0019], ["Ga", 0.0309, 0.7506, 0.9947], ["Ga", 0.2497, 0.5228, 0.01], ["Ga", 0.5209, 0.2236, 0.9961], ["Ga", 0.7437, 0.0361, 0.9953], ["Ga", 0.5093, 0.7504, 0.998], ["Ga", 0.7337, 0.5158, 0.0013], ["O", 0.2461, 0.2071, 0.7775], ["Si", 0.3119, 0.3686, 0.4948], ["Si", 0.1595, 0.914, 0.7289], ["Y", 0.5593, 0.4243, 0.6016], ["O", 0.8008, 0.2778, 0.8633], ["O", 0.2851, 0.5542, 0.7327], ["O", 0.0509, 0.0169, 0.9092], ["Si", 0.2424, 0.8172, 0.6567], ["Si", 0.6574, 0.5632, 0.5075], ["O", 0.0802, 0.7978, 0.7379], ["O", 0.706, 0.3608, 0.7202], ["O", 0.3147, 0.6963, 0.6495], ["O", 0.4022, 0.3269, 0.5301], ["O", 0.2862, 0.1475, 0.5703], ["Si", 0.3726, 0.9068, 0.9306], ["Y", 0.7508, 0.6536, 0.6085], ["Si", 0.7214, 0.3155, 0.5185], ["O", 0.6428, 0.1431, 0.9754], ["O", 0.0624, 0.2468, 0.8839], ["Si", 0.4972, 0.0061, 0.5283], ["O", 0.0904, 0.5448, 0.6832], ["O", 0.2375, 0.2495, 0.4788], ["Si", 0.1543, 0.5014, 0.7241], ["O", 0.8769, 0.3856, 0.6718], ["O", 0.1926, 0.9264, 0.5478], ["O", 0.3925, 0.3494, 0.7335], ["Y", 0.5275, 0.4416, 0.8314], ["O", 0.9988, 0.7596, 0.5246], ["Si", 0.7269, 0.9285, 0.5554], ["Si", 0.76, 0.3466, 0.7666], ["O", 0.8792, 0.8739, 0.8103], ["Y", 0.0253, 0.7556, 0.7998], ["O", 0.4294, 0.9065, 0.5554], ["Si", 0.7562, 0.8661, 0.6955], ["O", 0.1922, 0.7453, 0.8297], ["Y", 0.9182, 0.1221, 0.5788], ["Si", 0.9486, 0.8751, 0.5049], ["O", 0.1286, 0.1434, 0.9847], ["O", 0.2893, 0.1713, 0.6961], ["O", 0.0619, 0.4836, 0.9224], ["O", 0.5789, 0.2343, 0.8426], ["O", 0.6818, 0.4934, 0.6495], ["O", 0.8051, 0.5736, 0.7152], ["O", 0.3213, 0.841, 0.4569], ["Si", 0.5523, 0.7163, 0.8617], ["O", 0.8555, 0.2892, 0.5363], ["O", 0.7532, 0.197, 0.6405], ["Si", 0.2831, 0.7353, 0.8668], ["O", 0.02, 0.4489, 0.553], ["O", 0.3413, 0.3645, 0.884], ["O", 0.9268, 0.604, 0.6228], ["Y", 0.693, 0.6392, 0.7698], ["O", 0.6308, 0.9607, 0.52], ["Y", 0.1264, 0.6119, 0.5344], ["Si", 0.9417, 0.9352, 0.9279], ["O", 0.7278, 0.0559, 0.8416], ["Si", 0.9667, 0.4888, 0.7906], ["O", 0.2981, 0.911, 0.6212], ["O", 0.6147, 0.6204, 0.8321], ["Y", 0.5206, 0.0302, 0.8577], ["O", 0.7008, 0.214, 0.4833], ["O", 0.4561, 0.0153, 0.9187], ["Si", 0.2995, 0.8695, 0.5716], ["O", 0.0739, 0.5453, 0.7631], ["O", 0.5051, 0.1271, 0.5532], ["O", 0.5357, 0.0874, 0.6384], ["Si", 0.3937, 0.4017, 0.9278], ["O", 0.2886, 0.4867, 0.9517], ["O", 0.9889, 0.3872, 0.4759], ["O", 0.6179, 0.6827, 0.9058], ["O", 0.0936, 0.0145, 0.7021], ["O", 0.7009, 0.9824, 0.6737], ["O", 0.2746, 0.8786, 0.7008], ["Y", 0.0361, 0.4552, 0.6235], ["O", 0.4253, 0.281, 0.6096], ["O", 0.4123, 0.6711, 0.8598], ["O", 0.5291, 0.5575, 0.4848], ["O", 0.6541, 0.5589, 0.5573], ["O", 0.7263, 0.4403, 0.4933], ["O", 0.0375, 0.9794, 0.4852], ["Si", 0.2754, 0.2664, 0.731], ["O", 0.3886, 0.0477, 0.8118], ["O", 0.264, 0.9361, 0.9603], ["O", 0.1929, 0.5455, 0.5986], ["O", 0.1213, 0.6345, 0.4598], ["Si", 0.0602, 0.1084, 0.8711], ["O", 0.5963, 0.6115, 0.9822], ["O", 0.9542, 0.0751, 0.8401], ["O", 0.5103, 0.54, 0.763], ["Y", 0.9681, 0.7069, 0.68], ["O", 0.8688, 0.0039, 0.9628], ["O", 0.1925, 0.9734, 0.7731], ["O", 0.6937, 0.4361, 0.7968], ["O", 0.7273, 0.0333, 0.5909], ["Si", 0.8788, 0.2461, 0.6595], ["O", 0.5699, 0.8499, 0.8503], ["Si", 0.3109, 0.6219, 0.6066], ["Si", 0.7164, 0.2026, 0.8339], ["Si", 0.168, 0.5656, 0.9343], ["Si", 0.8508, 0.9734, 0.8432], ["O", 0.2165, 0.6523, 0.9009], ["Si", 0.762, 0.4613, 0.6894], ["Si", 0.6175, 0.5683, 0.9339], ["O", 0.0327, 0.4323, 0.8311], ["O", 0.238, 0.4794, 0.5067], ["Y", 0.1926, 0.0855, 0.5141], ["O", 0.741, 0.4957, 0.9424], ["O", 0.713, 0.8033, 0.5733], ["O", 0.1824, 0.109, 0.8424], ["O", 0.1442, 0.6283, 0.98], ["O", 0.6389, 0.3116, 0.5572], ["O", 0.8905, 0.6056, 0.8016], ["O", 0.8614, 0.9545, 0.5358], ["Si", 0.3858, 0.4785, 0.7569], ["O", 0.4241, 0.0346, 0.4868], ["O", 0.9166, 0.1558, 0.6954], ["Y", 0.355, 0.1079, 0.6402], ["O", 0.0532, 0.2119, 0.5342], ["O", 0.8938, 0.9137, 0.7036], ["O", 0.8552, 0.9132, 0.8887], ["O", 0.3135, 0.8618, 0.887], ["O", 0.8999, 0.3842, 0.7664], ["O", 0.1054, 0.8013, 0.6499], ["O", 0.6997, 0.8072, 0.7353], ["O", 0.9725, 0.2603, 0.6216], ["Y", 0.9312, 0.3867, 0.8876], ["Si", 0.2576, 0.0738, 0.8001], ["O", 0.9907, 0.8103, 0.9455], ["O", 0.342, 0.4382, 0.8036], ["O", 0.8759, 0.8591, 0.4596], ["O", 0.73, 0.675, 0.4894], ["O", 0.2859, 0.7252, 0.5696], ["O", 0.5129, 0.481, 0.9157], ["O", 0.4269, 0.3064, 0.9611], ["Y", 0.2072, 0.3301, 0.8382], ["Si", 0.6734, 0.0734, 0.6372], ["Si", 0.4064, 0.2248, 0.5647], ["O", 0.4421, 0.7944, 0.9511], ["Si", 0.9886, 0.3392, 0.523], ["O", 0.748, 0.2148, 0.7848], ["O", 0.7826, 0.7667, 0.6609], ["O", 0.4312, 0.5562, 0.601], ["Si", 0.9645, 0.0235, 0.6816], ["O", 0.9582, 0.0212, 0.6323], ["O", 0.1637, 0.3573, 0.7247], ["O", 0.3811, 0.3801, 0.4494]]}, "definitions": "The barrier for holes is the channel's valence edge less the insulator's, and that for electrons is the insulator's conduction edge less the channel's. By our own rule, the glass's valence edge passes over one filled level for every 20 anions, which in oxides usually puts it 0.2 to 0.7 eV under the highest, and with nitrogen can put it further. Its conduction edge passes over up to as many empty levels that are spread over fewer than ten atoms.", "run_times": ["r²SCAN and HSE06 on the channel's crystal in our DFT code (8 atoms): 46 s on 16 vCPUs (Intel Xeon).", "melt, quench and vibrations of the glass with PET-MAD, 6 runs (114 atoms): 1,018 to 1,078 s each on 4 vCPUs (Intel Xeon).", "r²SCAN relaxation of the glass in our DFT code, 6 runs (114 atoms): 362 to 572 s each on 16 vCPUs (AMD EPYC, Intel Xeon).", "levels of the glass in our DFT code, once with HSE06 and twice with dielectric-dependent PBE0, 6 runs (114 atoms): 192 to 746 s each on 16 vCPUs (AMD EPYC, Intel Xeon).", "melt and quench of the insulator on the channel with PET-MAD, 10 runs (234 atoms): 440 to 1,219 s each on 16 vCPUs (AMD EPYC, Intel Xeon).", "r²SCAN relaxation of the stack in our DFT code, 10 runs (234 atoms): 242 to 496 s each on 16 vCPUs (AMD EPYC, Intel Xeon)."]}